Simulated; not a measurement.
{"formula": "Rb6BaI8", "space_group": "Fm-3m", "property": "spin–orbit splittings at the band edges", "method": {"name": "r²SCAN with spin–orbit coupling", "program": "dft", "known_error": "In our tests on 11 semiconductors with no atom heavier than tellurium, r²SCAN's split-off energies were typically 5% under the measured ones (in Carrier and Wei, arXiv:cond-mat/0403409), while its gaps are usually too narrow, and its spin splittings have had only one test against measurement (Sakano et al., arXiv:1205.3005)."}, "notes": ["The bands, and so the gap, were made self-consistent with spin–orbit coupling, with no atom moved.", "The crystal has an inversion, which with time reversal keeps every level twofold, so no band's spins are split.", "The remaining notes are on the crystal's structure and ground state.", "The gap of a halide in r²SCAN+rVV10 is typically 25 to 35% too narrow, by our tests.", "With spin–orbit coupling a gap in r²SCAN+rVV10 is usually too narrow, so it needn't be nearer the real one than the gap without."], "values": {"r²SCAN_gap_without_the_coupling_eV": 4.69, "r²SCAN_gap_with_the_coupling_eV": 4.37, "valence_top_at": "Γ", "conduction_bottom_at": "Γ", "valence_spin_splitting_meV": 0, "valence_spin_splitting_coefficient_α_eV_Å": 0, "conduction_spin_splitting_meV": 0, "conduction_spin_splitting_coefficient_α_eV_Å": 0}, "structure": {"cell": {"a": 14.595}, "sites": [["Rb", "24d", 0, 0.25, 0.25], ["Ba", "4a", 0, 0, 0], ["I", "8c", 0.25, 0.25, 0.25], ["I", "24e", 0.2358, 0, 0]], "relaxed_in": "r²SCAN+rVV10", "starting_structure": "a calculated one from the Alexandria database"}, "ground_state": {"method": "r²SCAN+rVV10", "program": "dft", "energy_above_hull_meV_per_atom": 27, "magnetic_order": "none"}, "notes_on_the_results": {"notes": ["Without the coupling, the valence edge at Γ is a threefold level. With it, the second pair of levels there lies under 1 meV lower than the first, and the third 243 meV lower. The closest fit to one threefold level has a split-off energy of 243 meV. That doesn't count as a value, since without the coupling another level lies only 223 meV beyond it, and may be among those pairs.", "Without the coupling, the conduction edge isn't a threefold level that lies clear of the other bands, so it gets no split-off energy."]}, "run_times": {"this_property": ["r²SCAN single point, 2 runs (15 atoms): 10 s (16 k-points) and 19 s (4×4×4 k-mesh) on 4 vCPUs (Intel Xeon).", "r²SCAN single point with band energies, 2 runs (15 atoms, 16 k-points): 13 s (bands at 2 k-points) and 15 s (bands at 8 k-points) on 4 vCPUs (Intel Xeon).", "r²SCAN+SOC single point with band energies (15 atoms, 16 k-points, with a search for the band edges over many further k-points): 24 s on 16 vCPUs (Intel Xeon).", "Together these used 10 vCPU-minutes."]}}